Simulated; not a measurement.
{"formula": "Na4BaHg3F12", "space_group": "Im-3", "property": "effective masses", "method": {"name": "r²SCAN without spin–orbit coupling or phonons, as the bare bands' conductivity masses, averaged over each edge's carriers at 300 K", "program": "The DFT code and BoltzTraP2 26.3.1", "known_error": "We have no test on bands as narrow as its holes', whose masses depend strongly on the functional, and whose real carriers often hop as small polarons, while in our tests the electrons' masses of 12 semiconductors were 8% off HSE06's."}, "notes": ["The distance to the next band is the least at one k-point, among the states within 0.1 eV of the edge.", "Spin–orbit coupling on its heavy atoms can change the masses markedly.", "Values are capped at 50 mₑ. A heavier mass is only rough, and the interpolation's noise can make it far too light.", "The remaining notes are on the crystal's structure and ground state.", "The gap of a halide in r²SCAN is typically 25 to 35% too narrow, by our tests."], "structure": {"cell": {"a": 8.342}, "sites": [["Na", "8c", 0.25, 0.25, 0.25], ["Ba", "2a", 0, 0, 0], ["Hg", "6b", 0, 0.5, 0.5], ["F", "24g", 0, 0.1722, 0.2984]], "relaxed_in": "r²SCAN", "starting_structure": "a calculated one from the Alexandria database"}, "values": {"electron_mass_mₑ": 0.72, "electron_density_of_states_mass_mₑ": 0.7, "effective_density_of_conduction_states_at_300_K_per_cm3": 1.5e+19, "conduction_bottom_at": "Γ", "distance_to_the_next_conduction_band_eV": 1.7, "hole_mass_mₑ": "over 50", "hole_density_of_states_mass_mₑ": "over 50", "valence_top_at": "H", "distance_to_the_next_valence_band_eV": 0.0}, "ground_state": {"method": "r²SCAN", "program": "dft", "energy_above_hull_meV_per_atom": 19, "magnetic_order": "none"}, "notes_on_the_results": {"notes": ["Holes, whose edge lies at H: 420 mₑ in all directions. Their density-of-states mass, with all bands and valleys, is 73 mₑ. Three bands meet at the edge, to within 5 meV.", "The interpolation failed our checks on a uniform k-mesh of 216 points, so these masses are from one of 512, with any finer points near the band edges."]}, "run_times": {"this_property": ["r²SCAN single point with band energies, 5 runs (20 atoms, 32 k-points): from 9 s (bands at 1 k-point) to 30 s (bands at 35 k-points) on 4 vCPUs (Intel Xeon), summing to 93 s.", "r²SCAN single point with band energies, 7 runs (20 atoms, 32 k-points): from 12 s (bands at 65 k-points) to 44 s (bands at 320 k-points) on 16 vCPUs (Intel Xeon), summing to 2.8 min.", "BoltzTraP2, band interpolation and Boltzmann transport, 2 runs (20 atoms, 4 bands): 5 s (75 irreducible k-points) and 5 s (146 irreducible k-points) on 4 vCPUs (AMD EPYC).", "Together these used 52 vCPU-minutes."]}}